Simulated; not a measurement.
{"formula": "Li4MnI6F", "space_group": "F-43m", "property": "magnetic ground state among collinear orders", "method": {"name": "r²SCAN+U+rVV10 (U = 1.7 eV on Mn)", "program": "dft", "known_error": "On oxides and halides with a U in our tests, it told rightly whether a magnet has a net moment or is an antiferromagnet in 158 of 184, missed measured ordered moments by 0.3 μB on average, and gave an order to 10 of 11 that really have none. Its competing phases and elements may have used any of our builds. Put on one zero, their energies agreed within 0.13 meV per atom in nine of ten, but about one magnetic run in fifty ended in another state."}, "notes": ["The moments are spins alone, and a site's is that within a sphere whose radius is about 0.4 of its atom's shortest bond.", "The values with spin–orbit coupling rest on a further run, with no atom moved and the spins started along c. All the others leave it out.", "The polarisation is averaged over about 0.1 eV."], "caution": "Some of these results are doubtful; see the notes after them.", "values": {"magnetic_order": "ferromagnetic", "kind_of_order_is_decided_in_this_method": true, "net_moment_μB_per_formula_unit": 4.0, "magnetisation_T": 0.12, "site_moments_μB": {"Mn": 4.36, "I": -0.06}, "spin_polarisation_at_fermi_level_percent": 98, "whole_band_gap_of_the_insulating_spin_eV": 3.17, "with_spin_orbit": {"sizes_of_spin_moments_μB": {"Mn": 4.38}, "net_spin_moment_μB_per_formula_unit": 4.14}, "without_it_on_the_same_k_points": {"sizes_of_spin_moments_μB": {"Mn": 4.36}, "net_spin_moment_μB_per_formula_unit": 4.0}, "list_of_orders": [{"order": "parallel spins", "energy_meV_per_magnetic_atom": 0}, {"order": "spins opposed in 1/4 of the Mn–Mn pairs at 8.15 Å", "energy_meV_per_magnetic_atom": 25}, {"order": "spins opposed in half of the Mn–Mn pairs at 8.15 Å", "energy_meV_per_magnetic_atom": 43}, {"order": "spins opposed in 2/3 of the Mn–Mn pairs at 8.15 Å", "energy_meV_per_magnetic_atom": 66}]}, "structure": {"cell": {"a": 11.527}, "sites": [["Li", "16e", 0.3454, 0.3454, 0.3454], ["Mn", "4a", 0, 0, 0], ["I", "24f", 0.2443, 0, 0], ["F", "4c", 0.25, 0.25, 0.25]], "relaxed_in": "r²SCAN+U+rVV10 (U = 1.7 eV on Mn)", "starting_structure": "a calculated one, made by putting other elements into a structure from the Materials Project or the Crystallography Open Database and relaxing it with the learned potential PET-OMat"}, "ground_state": {"method": "r²SCAN+U+rVV10", "program": "dft", "energy_above_hull_meV_per_atom": 132}, "notes_on_the_results": {"notes": ["By their coarse meshes of k-points, the list's energies can be several meV off.", "This is the lowest state found from eight collinear starts. The list's distances and energies, per Mn, are from rougher runs with fewer k-points, on the structure relaxed from parallel spins. With the two compared states relaxed and with the full k-points, the best other state of short period (spins opposed in half of the pairs at 8.15 Å) lies 23 meV per Mn higher. An order that turns over less often, as with two layers up and two down, or unevenly, as with one spin in four, lies closer to parallel spins, at +9.5 meV per Mn with the full k-points, but isn't counted as the best other state.", "The best other state, which lay at +43 meV per Mn in the rougher runs, has relaxed into a structure that differs from the ground state's by a strain of up to 2.4% and shifts of up to 0.09 Å. A start with parallel spins that is relaxed from there reaches no clearly lower form.", "The Mn ions lie on a symmetry axis and, by a rough count from the net moment, may have their d level partly filled. Uniform strains that split it led to no clearly lower state, but no run started from a Jahn–Teller distortion that alternates from ion to ion. So r²SCAN+U+rVV10 could have missed a gap that needs such a distortion, or an order of the orbitals or charges.", "The electrons with a U may settle in several states, and this is the lowest that a search found in this cell.", "The ground state's Fermi level lies about 0.2 eV below a gap of about 2.8 eV, with 1 hole between them for every 12 atoms. It is a half-metal, with its gap in the minority spin.", "The crystal comes out as a metal with its U, which suits insulators: a U favours moments, and an order of charges or orbitals that would open a gap can be missed."]}}